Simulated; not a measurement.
{"formula": "LaAgAs2", "space_group": "Fmm2", "property": "plasma frequency and Fermi velocity", "method": {"name": "r²SCAN", "program": "The DFT code and BoltzTraP2 26.3.1", "known_error": "In our tests on 28 metals, its plasma frequencies missed the measured ones by 13% in the median and were mostly too high, most of all in the magnets Fe and FeSn, at 1.7 and 2.6 times the measured."}, "notes": ["BoltzTraP2 interpolated the bands from 3916 irreducible k-points. The sums over the Fermi surface are at 300 K, without spin–orbit coupling. The plasma frequency is Drude's, unscreened. All electrons are taken to have one mean free path λ, which isn't calculated. Correlations that make electrons heavier are left out."], "structure": {"cell": {"a": 5.824, "b": 21.588, "c": 5.806}, "sites": [["La", "8c", 0, 0.1154, 0], ["Ag", "8b", 0.25, 0.25, 0.2484], ["As", "8c", 0, 0.1648, 0.4997], ["As", "8d", 0.2145, 0, 0.2692]], "relaxed_in": "r²SCAN", "starting_structure": "a guess, made by putting other elements into another crystal's structure, and relaxing or resizing it with learned potentials"}, "values": {"plasma_frequency_eV": 3.06, "rms_fermi_velocity_1e5_m_per_s": 6.92, "resistivity_times_mean_free_path_1e-16_ohm_m2": 39.9, "lowest_plasma_frequency_eV": 0.69, "highest_plasma_frequency_eV": 4.85, "resistivity_times_mean_free_path_along_best_axis_1e-16_ohm_m2": 17.2, "resistivity_times_mean_free_path_along_worst_axis_1e-16_ohm_m2": 610}, "ground_state": {"method": "r²SCAN", "program": "dft", "energy_above_hull_meV_per_atom": 14, "magnetic_order": "none"}, "notes_on_the_results": {"notes": ["The plasma frequency is 4.85 eV along c, 2.02 along a and 0.69 along b, with a root mean square of 3.06. On their own k-mesh, these sums have 0.17 states per eV and atom at the Fermi level.", "The resistivity times λ is 17.2 × 10⁻¹⁶ Ω m² along c, 65.1 along a and 610 along b, with a harmonic mean of 39.9.", "The remaining notes are on the crystal's structure and ground state.", "The crystal lies 14 meV per atom above another structure of this formula, one from the Materials Project in space group Pbcm."]}, "run_times": {"this_property": ["r²SCAN single point with band energies (8 atoms, 256 k-points, bands at 88 k-points): 63 s on 4 vCPUs (Intel Xeon).", "r²SCAN single point with band energies, 10 runs (8 atoms, 256 k-points): from 17 s (bands at 320 k-points) to 71 s (bands at 1,357 k-points) on 16 vCPUs, summing to 8.1 min.", "BoltzTraP2, band interpolation and Boltzmann transport, 4 runs (8 atoms, 3 bands): from 4 s (507 irreducible k-points) to 13 s (1,357 irreducible k-points) on 4 vCPUs (AMD EPYC), summing to 28 s.", "BoltzTraP2, band interpolation and Boltzmann transport (8 atoms, 3 bands, 3,916 irreducible k-points): 65 s on 32 vCPUs (AMD EPYC).", "Together these used 2.8 vCPU-hours."]}}